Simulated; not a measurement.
{"formula": "Lu3B5O12", "space_group": "Pmna", "property": "point defect", "of": {"defect": "Mg on Lu's site", "site": ["Lu", "8i", 0.1354, 0.0028, 0.3064]}, "method": {"name": "HSE06 supercell at one k-point, with the atoms held where r²SCAN left them after a search in PBEsol, and corrected for its size", "program": "VASP 6.6.1, with our DFT code for the band gap and the permittivities, and pydefect 0.10.1 for the correction", "known_error": "Only two deep acceptors' levels were checked, which were 0.06 and 0.13 eV deeper than measured; it binds localised holes less deeply than our study in r²SCAN, by up to 2 eV in the widest gaps."}, "notes": ["Only the nearest neighbours are listed, so longer bonds may be left out.", "The remaining notes are on the crystal's structure and ground state.", "The measured crystal that matches it was made under high pressure, and may be only metastable at normal pressure.", "The gap in r²SCAN is typically 20 to 30% too narrow, by our tests."], "caution": "Some of these results are doubtful; see the notes after them.", "values": {"host_band_gap_eV": 7.17, "stable_charges": [0, -1], "further_charges_may_be_stable": true, "transition_levels": [{"charges": "0/-1", "above_valence_band_eV": 0.64, "below_conduction_band_eV": 6.53}]}, "structure": {"cell": {"a": 12.728, "b": 4.573, "c": 12.424}, "sites": [["Lu", "4e", 0.1322, 0, 0], ["Lu", "8i", 0.1354, 0.0028, 0.3064], ["B", "4f", 0.3384, 0.5, 0], ["B", "4h", 0, 0.4575, 0.3736], ["B", "4h", 0, 0.4628, 0.1492], ["B", "8i", 0.2019, 0.4677, 0.8491], ["O", "4g", 0.25, 0.66, 0.25], ["O", "4h", 0, 0.2394, 0.6398], ["O", "4h", 0, 0.242, 0.0697], ["O", "4h", 0, 0.3043, 0.2613], ["O", "8i", 0.0949, 0.3396, 0.855], ["O", "8i", 0.0959, 0.335, 0.4257], ["O", "8i", 0.2041, 0.2215, 0.1517], ["O", "8i", 0.2331, 0.3087, 0.5644]], "relaxed_in": "r²SCAN", "starting_structure": "a measured one from the Crystallography Open Database"}, "ground_state": {"method": "r²SCAN", "program": "our DFT code", "energy_above_hull_meV_per_atom": 0, "magnetic_order": "none"}, "notes_on_the_results": {"notes": ["Charges from +1 to −1 were calculated, in a supercell of 160 atoms whose images lie 9.1 Å apart. There, at one mean-value k-point, away from Γ, VASP relaxed ten defect structures with PBEsol, and then, with r²SCAN, the best at each charge that the defect held. A relaxation stops, often at its first step in the second functional, once it is predicted to gain under 4 meV more in the first or 8 meV in the second, and that gain is counted. One that runs out of steps may have up to 50 meV left. The size correction (after Kumagai and Oba) uses a static permittivity of 9.6 to 10.1 by axis. Of two sites it is on the one that is lowest at a charge of −1, by 0.77 eV in PBEsol. Its other charges were started only there, and on another site its levels may differ.", "VASP then ran HSE06 on two of the defect's structures and on the perfect cell, with the atoms held. Those are the states that were stable in r²SCAN or might become so, and the hybrid hasn't tested any other charge. The valence-band top is the perfect cell's highest level, moved by r²SCAN's step from its k-point to the true top, and the gap of 7.2 eV is HSE06's by our DFT code.", "As the Fermi level rises through the gap, the defect's charge goes from 0 to −1. (0/−1) lies 0.64 eV above the valence-band top and 6.53 eV below the conduction-band bottom. No positive state was found to be stable in the gap (but no starting structure put a second hole into the first one's distortion).", "Counting from the valence-band top, the study from r²SCAN's energies, in the same gap, has (0/−1) at 1.38 eV. That study's energy at a charge of 0 isn't plain r²SCAN's, whose self-interaction tends to spread a carrier. The trapped hole's energy is taken from its orbital, as calculated in the same structure without that carrier.", "At a charge of −1, it has 7 O at 2.04 to 2.52 Å, where Lu had 8 O at 2.16 to 2.60 Å (of which 1 O is now 2.87 Å away). At a charge of 0, with one unpaired electron and 74% of the atoms' spin on one O, it has 7 O at 2.03 to 2.62 Å, where Lu had 8 O at 2.16 to 2.60 Å (of which 1 O is now 2.83 Å away).", "With self-interaction taken out, the study in r²SCAN traps a hole 1.38 eV from the valence-band top, at a charge of 0. Methods can differ by half an eV or more on such a carrier, even on one structure.", "HSE06 often makes so wide a gap too narrow, by a few tenths of an eV or, in the widest, by over 2 eV, so levels may lie further from one edge or both than is given, and one just inside the true gap may be missed."]}, "run_times": {"this_property": ["Our DFT code, r²SCAN single point (80 atoms, 12 k-points): 9 s on 16 vCPUs (AMD EPYC).", "Our DFT code, HSE06 single point with band energies (80 atoms, 8 k-points, bands at 2 k-points): 5.3 min on 32 vCPUs (Intel Xeon).", "Our DFT code, r²SCAN single point with band energies (80 atoms, 32 k-points, bands at 4 k-points): 22 s on 16 vCPUs (AMD EPYC).", "Our DFT code, r²SCAN DFPT Γ-point phonons, permittivity and Born charges with their ground state (80 atoms, 12 k-points, further k-points of its own for the field's response): 4.2 min on 16 vCPUs (AMD EPYC).", "pydefect, finite-size charge corrections, 21 runs: 2 to 14 s each on 4 vCPUs, summing to 89 s.", "Its runs, timed or not, include those on the perfect crystal, and the semilocal search for the defect's structures."]}}